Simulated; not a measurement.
{"formula": "SrScRh4", "space_group": "F-43m", "property": "relaxed structure and formation energy", "method": {"name": "r²SCAN", "program": "dft", "known_error": "On alloys and other crystals with few anions or none in our tests, it missed measured formation enthalpies by 0.05 eV per atom and volumes by 1.5% on average. Its competing phases and elements may have used any of our builds. Put on one zero, their energies agreed within 0.13 meV per atom in nine of ten, but about one magnetic run in fifty ended in another state."}, "notes": ["A learned potential took the relaxation's first steps, and DFT finished it. No distortion of lower symmetry was looked for, except any that an order of spins or orbitals brings, so the crystal may be unstable against one.", "The hull is built from a list of measured and predicted phases of these elements, in the same method. Most of those were relaxed by a learned potential and then loosely by DFT, which in a few left the potential's cell as it was.", "In our tests the cohesive energies of 22 transition metals missed by 0.4 eV per atom on average, and a compound carries its elements' errors in proportion.", "The states at the Fermi level are averaged over about 0.1 eV.", "The formation energy is relative to fcc Sr (ferromagnetic in r²SCAN, unlike the real metal; the moments lower that metal by about 8 meV per Sr atom), hcp Sc (ferromagnetic in r²SCAN, unlike the real metal; the moments lower that metal by about 40 meV per Sc atom) and fcc Rh.", "Our list of phases has no other structure of this formula, so none was compared."], "structure": {"cell": {"a": 7.489}, "sites": [["Sr", "4a", 0, 0, 0], ["Sc", "4c", 0.25, 0.25, 0.25], ["Rh", "16e", 0.6245, 0.6245, 0.6245]], "relaxed_in": "r²SCAN", "before_relaxation": {"source": "a calculated one from the Alexandria database", "space_group": "F-43m", "cell": {"a": 7.554}, "sites": [["Sr", "4a", 0, 0, 0], ["Sc", "4c", 0.25, 0.25, 0.25], ["Rh", "16e", 0.6245, 0.6245, 0.6245]]}}, "values": {"formation_energy_eV_per_atom": -0.443, "energy_above_hull_meV_per_atom": 90, "cohesive_energy_eV_per_atom": 5.04, "band_gap_eV": 0.0, "states_at_fermi_level_per_eV_per_atom": 0.67, "unenhanced_sommerfeld_coefficient_mJ_per_K2_per_mol_of_atoms": 1.58, "density_g_per_cm3": 8.6, "volume_Å3_per_atom": 17.5, "magnetic_order": "none", "dimensions_of_bonding": 3, "is_polar": false, "nearest_neighbours_Å": {"Rh–Rh": 2.64, "Sc–Rh": 3.1, "Sr–Rh": 3.11}, "neighbours": {"Sr": "12 Rh at 3.11 Å and 4 Sc at 3.24 Å", "Sc": "12 Rh at 3.10 Å and 4 Sr at 3.24 Å", "Rh": "6 Rh (3 at 2.64 and 3 at 2.66 Å), 3 Sc at 3.10 Å and 3 Sr at 3.11 Å [icosahedron]"}, "lowest_mixture_of_other_formulas": [{"formula": "SrRh2", "space_group": "Fd-3m", "share_of_atoms": 0.5, "formation_energy_eV_per_atom": -0.278, "structure_is_from": "the Materials Project"}, {"formula": "ScRh3", "space_group": "Pm-3m", "share_of_atoms": 0.333, "formation_energy_eV_per_atom": -0.646, "structure_is_from": "the Materials Project"}, {"formula": "ScRh", "space_group": "Pm-3m", "share_of_atoms": 0.167, "formation_energy_eV_per_atom": -1.075, "structure_is_from": "the Materials Project"}], "energy_above_that_mixture_meV_per_atom": 90}, "notes_on_the_results": {"notes": ["No lower state came from starting with parallel or opposed spins."]}, "run_times": {"relaxation_and_ground_state": ["The learned potential PET-MAD, first guess at the structure, which DFT may not use (6 atoms): 10 s on 4 vCPUs (Intel Xeon).", "r²SCAN single point, 17 runs: from 6 s (6 atoms, 7×7×7 k-mesh, light settings) to 67 s (12 atoms, 256 k-points, spin-polarised, light settings) on 4 vCPUs (Intel Xeon), summing to 7.3 min.", "r²SCAN single point, 2 runs (12 atoms, 216 k-points, spin-polarised, light settings): 28 to 41 s each on 16 vCPUs (Intel Xeon).", "r²SCAN relaxation (6 atoms, 7×7×7 k-mesh, 4 steps): 11 s on 4 vCPUs (Intel Xeon).", "r²SCAN single point with band energies (6 atoms, 432 k-points, bands at 83 k-points): 25 s on 4 vCPUs (Intel Xeon).", "Together these used 51 vCPU-minutes."]}}